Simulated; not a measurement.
{"formula": "NaBa2NpO6", "space_group": "C2/m", "property": "refractive index and optical absorption", "method": {"name": "r²SCAN with spin–orbit coupling, by independent particles, with the shift that would give HSE06's gap without the coupling, and without excitons, local fields or phonons", "program": "dft", "known_error": "In our tests it missed 15 measured gaps of compounds of Tl, Pb or Bi by 0.4 eV on average, mostly too low, and eight refractive indices were 4% too high."}, "notes": ["Each transition is smeared by 0.1 eV, which limits how well an onset is placed.", "The remaining notes are on the crystal's structure and ground state.", "Where empty 5f levels set the gap, that in r²SCAN can be far narrower than a hybrid functional's, and we haven't tested it against measurement.", "With spin–orbit coupling a gap in r²SCAN is usually too narrow, so it needn't be nearer the real one than the gap without."], "caution": "Some of these results are doubtful; see the notes after them.", "structure": {"cell": {"a": 10.526, "b": 6.027, "c": 6.159, "beta": 125.59}, "sites": [["Na", "2a", 0, 0, 0], ["Ba", "4i", 0.2514, 0, 0.7461], ["Np", "2d", 0, 0.5, 0.5], ["O", "4i", 0.2713, 0, 0.1997], ["O", "8j", 0.0391, 0.267, 0.3111]], "relaxed_in": "r²SCAN", "starting_structure": "a calculated one from the Alexandria database"}, "values": {"refractive_index_at_long_wavelengths": 1.98, "electronic_permittivity": 3.91, "refractive_index_at_589_nm": 2.03, "refractive_index_at_589_nm_by_polarisation": {"along b": 2.02, "at 53° from a": 2.03, "at 17° from c": 2.05}, "birefringence_at_long_wavelengths": 0.021, "birefringence_at_589_nm": 0.022, "abbe_number": 20, "onset_of_direct_absorption_at_1_per_μm_eV": 2.84, "onset_above_band_gap_eV": 0.04, "onset_of_direct_absorption_at_10_per_μm_eV": 4.79, "direct_absorption_at_589_nm_per_μm": 0, "efficiency_of_an_ideal_solar_cell_0.5_μm_thick_by_direct_absorption_percent": 4.9}, "ground_state": {"method": "r²SCAN", "program": "dft", "energy_above_hull_meV_per_atom": 0, "magnetic_order": "none"}, "notes_on_the_results": {"notes": ["Every transition is moved up by 1.77 eV, which without the coupling would make the least direct gap 3.09 eV, as in HSE06. The coupling narrows r²SCAN's least direct gap by 0.28 eV, to 1.03 eV, which the shift makes 2.80 eV. It narrows r²SCAN's band gap by 0.28 eV, and the same change turns the 3.08 eV in HSE06 into 2.80 eV.", "The polarisations' onsets lie close together: their spread, from where one reaches 1 per μm to where all do, is 0.02 eV.", "Up to 10 eV, the mean ε₂, smoothed by 0.1 eV, has 7 peaks, of which the lowest in energy and the most prominent are 0.22 at 3.1 eV, 4.7 at 5.1 eV, 6.2 at 7.7 eV and 6.4 at 9.1 eV.", "Sunlight (AM1.5G) offers 3.1 mA/cm² above the band gap of 2.80 eV, of which a film 500 nm thick on a mirror, with no reflection at its front, absorbs 2.1. With only the radiative loss of a perfect absorber with that gap, a film's efficiency would be 4.9%. That is as uncertain as the absorption near the edge.", "Without the coupling, by the same functional and shift, absorption would reach 1 per μm at 3.71 eV, which is 0.63 eV above its band gap of 3.08 eV; the spread between polarisations would be 0.13 eV; the index at 589 nm would be 2.04; the Abbe number would be 24.4; a film's efficiency would be 1.2%.", "With an empty 5f shell, the real absorption can begin far under HSE06's gap. UO₃'s begins about 1 eV under it (Wei et al., Chem. Sci. 16, 6744, 2025), and uranyl salts absorb from 2.5 eV (Skrodzki et al., Sci. Rep. 8, 11629, 2018), though our HSE06 gives UO₂F₂ a gap of 5.0 eV. The shift exceeds the unshifted direct gap with the coupling, so the strength of the absorption near the edge is uncertain. r²SCAN misplaces the f levels of Np, so the transitions from or to them are unreliable."]}, "run_times": {"this_property": ["r²SCAN single point (10 atoms, 4×4×4 k-mesh): 13 s on 4 vCPUs (Intel Xeon).", "HSE06 single point with band energies (10 atoms, 5×5×5 k-mesh, bands at 8 k-points): 81 s on 16 vCPUs (AMD EPYC).", "r²SCAN+SOC single point with band energies (10 atoms, 4×4×4 k-mesh, with a search for the band edges over many further k-points): 1.9 min on 16 vCPUs (Intel Xeon).", "r²SCAN+SOC single point with independent-particle optics (10 atoms, 5×5×5 k-mesh, 15×15×15 k-mesh for the optics, 112 empty bands): 37 min on 32 vCPUs (Intel Xeon).", "r²SCAN single point with independent-particle optics (10 atoms, 5×5×5 k-mesh, 15×15×15 k-mesh for the optics, 56 empty bands): 2.9 min on 16 vCPUs (Intel Xeon).", "r²SCAN single point with independent-particle optics (10 atoms, 5×5×5 k-mesh, 56 empty bands, k·p interpolation between the k-points): 12 min on 4 vCPUs (Intel Xeon).", "Together these used 22 vCPU-hours."]}}